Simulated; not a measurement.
{"formula": "Sr2PdGe3", "space_group": "Fmmm", "property": "relaxed structure and formation energy", "method": {"name": "r²SCAN", "program": "dft", "known_error": "On alloys and other crystals with few anions or none in our tests, it missed measured formation enthalpies by 0.05 eV per atom and volumes by 1.5% on average. Its competing phases and elements may have used any of our builds. Put on one zero, their energies agreed within 0.13 meV per atom in nine of ten, but about one magnetic run in fifty ended in another state."}, "notes": ["A learned potential took the relaxation's first steps, and DFT finished it. No distortion of lower symmetry was looked for, except any that an order of spins or orbitals brings, so the crystal may be unstable against one.", "The hull is built from a list of measured and predicted phases of these elements, in the same method. Most of those were relaxed by a learned potential and then loosely by DFT, which in a few left the potential's cell as it was.", "In our tests the cohesive energies of 22 transition metals missed by 0.4 eV per atom on average, and a compound carries its elements' errors in proportion.", "The states at the Fermi level are averaged over about 0.1 eV.", "A label such as Sr1 counts that element's sites, in the structure's order.", "The formation energy is relative to fcc Sr (ferromagnetic in r²SCAN, unlike the real metal; the moments lower that metal by about 8 meV per Sr atom), fcc Pd (ferromagnetic in r²SCAN, unlike the real metal; the moments lower that metal by about 10 meV per Pd atom) and diamond Ge.", "Our list of phases has no other structure of this formula, so none was compared."], "values": {"formation_energy_eV_per_atom": -0.753, "energy_above_hull_meV_per_atom": 0, "cohesive_energy_eV_per_atom": 3.97, "band_gap_eV": 0.0, "states_at_fermi_level_per_eV_per_atom": 0.36, "unenhanced_sommerfeld_coefficient_mJ_per_K2_per_mol_of_atoms": 0.85, "density_g_per_cm3": 5.64, "volume_Å3_per_atom": 24.49, "magnetic_order": "none", "dimensions_of_bonding": 3, "is_polar": false, "nearest_neighbours_Å": {"Pd–Ge": 2.47, "Sr–Ge": 3.36}, "neighbours": {"Sr1": "8 Ge at 3.38 Å and 4 Pd at 3.38 Å", "Sr2": "10 Ge (4 at 3.36 and 6 at 3.41 Å) and 2 Pd at 3.37 Å", "Pd": "3 Ge (1 at 2.47 and 2 at 2.48 Å) and 6 Sr (2 at 3.37 and 4 at 3.38 Å)", "Ge1": "1 Pd at 2.47 Å, 2 Ge at 2.49 Å and 6 Sr (4 at 3.38 and 2 at 3.41 Å)", "Ge2": "1 Pd at 2.48 Å, 2 Ge at 2.49 Å and 6 Sr (2 at 3.36, 2 at 3.38 and 2 at 3.41 Å)"}, "lowest_mixture_of_other_formulas": [{"formula": "Sr3Pd2Ge4", "space_group": "C2/m", "share_of_atoms": 0.75, "formation_energy_eV_per_atom": -0.751, "structure_is_from": "Alexandria"}, {"formula": "SrGe2", "space_group": "P-3m1", "share_of_atoms": 0.25, "formation_energy_eV_per_atom": -0.572, "structure_is_from": "the Materials Project"}], "energy_above_that_mixture_meV_per_atom": -46}, "structure": {"cell": {"a": 8.596, "b": 9.183, "c": 14.894}, "sites": [["Sr", "8f", 0.25, 0.25, 0.25], ["Sr", "8h", 0, 0.2466, 0], ["Pd", "8i", 0, 0, 0.1671], ["Ge", "8i", 0, 0, 0.3328], ["Ge", "16n", 0.2493, 0, 0.0837]], "relaxed_in": "r²SCAN", "before_relaxation": {"source": "a calculated one from the Alexandria database", "space_group": "Fmmm", "cell": {"a": 8.66, "b": 9.232, "c": 15.02}, "sites": [["Sr", "8f", 0.25, 0.25, 0.25], ["Sr", "8h", 0, 0.2478, 0], ["Pd", "8i", 0, 0, 0.1672], ["Ge", "8i", 0, 0, 0.3324], ["Ge", "16n", 0.2484, 0, 0.0837]]}}, "notes_on_the_results": {"notes": ["The relaxed crystal is itself among the listed phases, one from Alexandria.", "No moments survive from a start with parallel spins."]}, "run_times": {"relaxation_and_ground_state": ["The learned potential PET-MAD, first guess at the structure, which DFT may not use (12 atoms): 12 s on 4 vCPUs (AMD EPYC).", "r²SCAN single point, 4 runs (12 atoms): from 8 s (32 k-points, spin-polarised) to 18 s (288 k-points) on 4 vCPUs, summing to 54 s.", "r²SCAN relaxation, 2 runs (12 atoms): 34 s (147 k-points, 5 steps) and 50 s (288 k-points, 4 steps) on 4 vCPUs (Intel Xeon 6975P-C).", "r²SCAN single point with band energies (12 atoms, 189 k-points, bands at 137 k-points): 1.7 min on 4 vCPUs (Intel Xeon Platinum 8488C).", "Together these used 17 vCPU-minutes."]}}